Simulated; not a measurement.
{"formula": "Ca3Cu2Si4O14", "space_group": "C2/c", "property": "refractive index and optical absorption", "method": {"name": "r²SCAN by independent particles, moved to HSE06's gap, without excitons, local fields, phonons or spin–orbit coupling", "program": "dft", "known_error": "We have no test on magnets, and in our tests on 54 other crystals with direct gaps over 1.2 eV, it missed the refractive index measured below the gap by 3% on average."}, "notes": ["The onsets share the error of HSE06's gap. We have no test on such magnets, and in our tests on 44 magnetic insulators of 3d metals HSE06 missed the measured gap by 0.7 eV on average.", "The remaining notes are on the crystal's structure and ground state.", "r²SCAN can choose the wrong magnetic order, or give one to a crystal that really has none."], "caution": "Some of these results are doubtful; see the notes after them.", "structure": {"cell": {"a": 16.977, "b": 7.462, "c": 10.02, "beta": 121.68}, "sites": [["Ca", "4e", 0, 0.3404, 0.25], ["Ca", "8f", 0.1952, 0.0278, 0.452], ["Cu", "4a", 0, 0, 0], ["Cu", "4e", 0, 0.7876, 0.25], ["Si", "8f", 0.1228, 0.3205, 0.6467], ["Si", "8f", 0.1807, 0.3005, 0.1641], ["O", "8f", 0.0511, 0.3959, 0.6924], ["O", "8f", 0.0588, 0.0392, 0.7099], ["O", "8f", 0.0777, 0.1954, 0.4911], ["O", "8f", 0.1167, 0.1609, 0.0314], ["O", "8f", 0.164, 0.5086, 0.096], ["O", "8f", 0.1831, 0.2981, 0.3263], ["O", "8f", 0.2137, 0.2362, 0.8053]], "relaxed_in": "r²SCAN", "starting_structure": "a calculated one from the Materials Project"}, "values": {"refractive_index_at_long_wavelengths": 1.9, "electronic_permittivity": 3.62, "refractive_index_at_589_nm": 2.02, "refractive_index_at_589_nm_by_polarisation": {"nearly perpendicular to the bc plane": 1.91, "along b": 2.01, "at 4° from c": 2.15}, "birefringence_at_long_wavelengths": 0.166, "birefringence_at_589_nm": 0.24, "abbe_number": null, "onset_of_direct_absorption_at_1_per_μm_eV": 2.4, "onset_above_band_gap_eV": 0.07, "onset_of_direct_absorption_at_10_per_μm_eV": 3.21, "direct_absorption_at_589_nm_per_μm": 0, "efficiency_of_an_ideal_solar_cell_0.5_μm_thick_by_direct_absorption_percent": 13.0}, "ground_state": {"method": "r²SCAN", "program": "dft", "energy_above_hull_meV_per_atom": 49, "magnetic_order": "ferrimagnetic"}, "notes_on_the_results": {"notes": ["Every transition is moved up by 1.46 eV, which makes the least direct gap 2.35 eV, as in HSE06. The band gap in HSE06 is 2.33 eV, and without phonons nothing is absorbed between the two.", "The transition across r²SCAN's least direct gap, at Γ, is forbidden or nearly so: its Kane energy 2|p|²/m is under 0.01 eV. No transition at that point up to 3.0 eV higher has a mean Kane energy of 1 eV.", "The polarisations' onsets lie close together: their spread, from where one reaches 1 per μm to where all do, is 0.04 eV.", "Up to 9 eV, the mean ε₂, smoothed by 0.1 eV, has peaks of 3.2 at 3.4 eV, 2.9 at 4.5 eV and 1.1 at 6.3 eV.", "The mean index rises by 0.0898 from 656 to 486 nm, for an Abbe number of 11.4, which doesn't count, since the crystal absorbs at or near those wavelengths.", "Sunlight (AM1.5G) offers 8.5 mA/cm² above the band gap of 2.33 eV, of which a film 500 nm thick on a mirror, with no reflection at its front, absorbs 7.0. With only the radiative loss of a perfect absorber with that gap, a film's efficiency would be 13.0%. That is as uncertain as the absorption near the edge.", "The shift exceeds the gap that it corrects, so the strength of the absorption near the edge is uncertain. Where that absorption is strong, the index is uncertain too, even at long wavelengths. In a magnet one shift for all transitions is crude, and those within an ion's own shell, which colour many such crystals, are missing.", "The remaining notes are on the crystal's structure and ground state.", "Where a spin is spread over several atoms, as here, the gap in r²SCAN was typically about half of HSE06's in our tests."]}, "run_times": {"this_property": ["HSE06 single point with band energies (46 atoms, 16 k-points, bands at 4 k-points, spin-polarised): 2.0 min on 32 vCPUs (Intel Xeon).", "r²SCAN single point with independent-particle optics (46 atoms, 72 k-points, 36-point k-mesh for the optics, 321 bands, k·p interpolation between the k-points, spin-polarised): 99 s on 16 vCPUs (AMD EPYC).", "r²SCAN single point with independent-particle optics (46 atoms, 72 k-points, 1 k-point for the optics, 87 empty bands, spin-polarised): 3.5 min on 16 vCPUs (Intel Xeon).", "Together these used 2.4 vCPU-hours."]}}